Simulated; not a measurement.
{"material": "amorphous Ge₂₅S₆₇Se₈", "nominal_atomic_percent": {"Ge": 25.0, "S": 67.0, "Se": 8.0}, "how_its_cells_were_made": "A learned potential (a NEP) cooled 6 melts of about 100 atoms (starting temperature 1200 K) at 0.7 K/ps, under 0.3 GPa, and another, PET-MAD, annealed them. VASP, in r²SCAN+rVV10 without spin, then relaxed each glass's atoms and volume at 0 K. The melts were cooled under a load, which was chosen to bring six trial glasses near their measured densities. So fast a quench leaves more disorder than a real glass has, and the composition may really crystallise or unmix.", "cell": "Number 3 of 6. One cell's values scatter about the glass's.", "atoms_in_the_cell": {"Ge": 25, "S": 67, "Se": 8}, "structure": {"method": "A learned potential's quench, last relaxed in r²SCAN+rVV10 by our DFT code.", "cubic_cell_side_angstrom": 14.082, "positions_angstrom": {"Ge": [[5.36, 5.9, 4.77], [0.93, 1.18, 3.36], [1.84, 2.06, 11.13], [9.57, 6.22, 7.43], [8.71, 7.8, 10.38], [5.01, 5.8, 12.72], [0.44, 12.34, 2.02], [5.05, 2.42, 5.89], [0.26, 4.34, 2.36], [13.86, 6.23, 9.6], [2.78, 13.81, 6.11], [4.11, 1.42, 8.74], [13.05, 6.9, 3.94], [8.36, 5.11, 2.7], [3.74, 11.31, 12.73], [13.39, 3.29, 13.17], [13.34, 0.21, 11.05], [8.45, 6.27, 13.5], [6.75, 10.84, 11.02], [6.95, 3.26, 13.86], [3.34, 6.62, 10.39], [6.38, 11.0, 0.53], [0.35, 10.61, 13.74], [3.72, 8.7, 5.75], [9.51, 12.89, 9.91]], "S": [[1.98, 2.99, 2.57], [8.25, 4.35, 12.41], [1.83, 5.28, 9.42], [5.24, 12.74, 1.35], [0.5, 2.66, 9.4], [12.44, 5.25, 12.55], [8.98, 11.62, 2.79], [0.48, 8.38, 4.72], [2.14, 13.72, 2.35], [11.01, 7.66, 4.5], [4.74, 9.69, 13.86], [1.75, 10.65, 12.0], [9.2, 1.0, 10.43], [7.75, 11.53, 12.89], [13.45, 0.98, 8.97], [8.0, 13.03, 3.93], [7.96, 12.6, 5.95], [13.09, 7.11, 1.72], [4.81, 3.91, 13.9], [9.38, 13.86, 6.84], [5.79, 8.45, 6.57], [5.14, 3.78, 4.14], [6.2, 0.74, 8.27], [0.32, 8.22, 10.45], [6.93, 1.15, 13.12], [8.48, 4.82, 6.0], [13.01, 8.9, 13.32], [6.95, 6.69, 3.4], [4.04, 2.08, 10.86], [1.36, 10.33, 1.63], [3.73, 10.7, 4.66], [7.79, 3.12, 1.85], [4.59, 0.42, 4.98], [13.35, 9.97, 4.25], [9.66, 6.24, 1.28], [0.87, 6.26, 1.41], [3.56, 7.09, 4.17], [12.14, 5.12, 10.53], [7.7, 11.78, 9.25], [12.18, 1.56, 12.4], [5.28, 5.48, 10.53], [6.43, 7.06, 13.92], [12.99, 12.9, 3.57], [11.59, 5.18, 7.33], [8.53, 5.8, 9.37], [3.56, 3.1, 7.38], [6.93, 2.28, 7.1], [4.69, 11.61, 10.72], [4.19, 13.28, 13.75], [5.67, 6.43, 6.94], [2.9, 13.68, 8.34], [1.51, 3.38, 12.91], [13.44, 12.55, 0.07], [13.09, 6.56, 7.49], [12.7, 8.99, 11.3], [3.08, 6.9, 12.61], [10.73, 12.8, 7.99], [9.71, 4.44, 4.4], [2.12, 11.76, 5.39], [12.68, 12.18, 10.76], [12.87, 0.72, 2.75], [6.64, 8.65, 10.55], [12.66, 3.42, 1.22], [1.37, 14.07, 11.68], [9.73, 7.65, 12.35], [13.54, 4.79, 4.4], [10.16, 9.0, 9.18]], "Se": [[0.88, 1.07, 5.73], [7.56, 9.98, 2.33], [2.04, 8.54, 7.46], [10.72, 11.91, 11.73], [9.07, 0.92, 12.62], [9.22, 8.58, 7.23], [11.61, 9.57, 5.53], [3.49, 8.73, 9.3]]}}, "density": {"method": "The volume that VASP's r²SCAN+rVV10 gave after the learned potential's quench.", "known_error": "It was about 4% under the measured density in 32 chalcogenide glasses and films.", "g_per_cm3": 2.73}, "thermal_conductivity": {"method": "Calculated by the harmonic theory of Allen and Feldman, in r²SCAN+rVV10 without spin, by our plane-wave PAW DFT code. That relaxed the cell's atoms again at its volume, to 0.003 eV/Å, and found its force constants by perturbation theory, at 300 eV and Γ. They were interpolated to 4×4×4 wavevectors, with the long-ranged forces of the Born charges. A mode's diffusivity sums its couplings to the others by the heat flux, and we gave that sum's delta function a Gaussian's standard deviation of 0.6 meV, which is four spacings of the lower half of the modes. The modes have Bose–Einstein statistics, and the structure is frozen at every temperature. Anharmonicity, the long free paths of sound waves, any electrons' heat and a film's interfaces are left out.", "known_error": "It usually reads low, and it failed its check on changes. For about 35 chalcogenide glasses and films at room temperature, it gave a median of about 0.75 of the measured value, and 0.6 to 1.15 for eight in ten. Most bulk selenides read about 0.7, as did Ge₂Sb₂Te₅, the best-measured film, while one laboratory's films and two Te-rich glasses mostly read high. It followed the changes among bulk Ge–Ga–Se glasses, but among like tellurides it did worse than assuming none. Other temperatures are unchecked, and many such glasses soften or crystallise below 600 K.", "at_300_k_w_per_m_k": 0.198, "along_x_y_and_z_at_300_k_w_per_m_k": [0.162, 0.201, 0.23], "by_temperature_w_per_m_k": {"100 K": 0.161, "150 K": 0.179, "200 K": 0.189, "250 K": 0.194, "300 K": 0.198, "400 K": 0.201, "500 K": 0.203, "600 K": 0.204}}, "dielectric_response": {"method": "Perturbation theory in r²SCAN+rVV10 by our DFT code, on one shifted k-point, with the ions' part from the harmonic modes at Γ. One soft mode can dominate that part in a cell.", "known_error": "These weren't checked against measurements, and defect levels in a quenched cell's gap can inflate them. In 99 chalcogenide cells the electronic constant was a median 6% above that of a method in VASP, and the static one 9%.", "electronic_dielectric_constant": 4.72, "static_dielectric_constant": 6.05, "mean_born_charges_e": {"Ge": 2.49, "S": -0.91, "Se": -0.19}}, "run_times": ["r²SCAN+rVV10 relaxation, perturbation theory with a field and Allen–Feldman sums in our DFT code (100 atoms): 565 s on 16 vCPUs (AMD EPYC)."]}